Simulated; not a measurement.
{"formula": "AgTa2F12", "space_group": "P-1", "property": "one free layer's structure and bands, and the energy to peel it off the crystal", "method": {"name": "r²SCAN+rVV10, with HSE06 for the gap that is marked so", "program": "dft", "known_error": "Layers with moments or a Hubbard U are all but untested against measurement, and in our tests of r²SCAN+rVV10 on others its exfoliation energies lay within the wide scatter of measurements for three crystals and 35% under the one measurement for a fourth, the gaps of 11 monolayers were on average a fifth narrower than tunnelling spectra give on a substrate (which itself narrows them), and the ionisation energies of three dichalcogenides were within 0.15 eV of the usual values on a substrate, so that with the narrow gaps their affinities came out 0.4 to 0.6 eV too large, while wide-gap BN's ionisation energy was 1.5 eV too small. Those tests were all without HSE06."}, "notes": ["Here k is in the reciprocal vectors of the layer's cell.", "The layer's other figures leave out spin–orbit coupling.", "The free layer keeps the order of spins that it has within the crystal, and no other was tried.", "The shortest contact between the crystal's layers is F–F.", "The layer was relaxed with about 14 Å of vacuum between its images, keeping its symmetry, and wasn't tested for distortions or unstable vibrations. Its cell is converged to about 0.3% by its stress, with any steps made between relaxations in fixed cells.", "The space group and the ground state are the bulk crystal's, as are the sizes of the errors in the later notes, though their warnings about the method hold for the layer too.", "The remaining notes are on the crystal's structure and ground state.", "Without a U, the gap in r²SCAN+rVV10 of a compound with moments on an open d shell can be several times too narrow.", "r²SCAN+rVV10 can choose the wrong magnetic order, or give one to a crystal that really has none."], "caution": "Some of these results are doubtful; see the notes after them.", "values": {"exfoliation_energy_meV_per_Å2": 16.6, "exfoliation_energy_meV_per_atom": 27, "layer_band_gap_eV": 1.32, "layer_gap_is_direct": null, "layer_least_direct_gap_within_one_spin_eV": 1.33, "layer_least_direct_gap_at": "k = (0.5, −0.5)", "layer_band_gap_hse06_eV": 3.26, "layer_band_gap_with_spin_orbit_eV": 1.31, "layer_ionisation_energy_eV": 9.44, "layer_electron_affinity_eV": 8.11, "layer_magnetic_order": "ferromagnetic", "layer_net_moment_μB_per_formula_unit": 1.0, "layer_thickness_between_outermost_nuclei_Å": 7.76, "layer_strain_when_freed_percent": {"least": -0.4, "greatest": 0.5}, "layer_spacing_in_the_crystal_Å": 8.51, "shortest_contact_between_layers_Å": 2.8}, "structure": {"free_layer": {"layer_group_in_its_standard_setting": "p-1", "cell": {"a": 4.959, "b": 5.42, "gamma": 113.96}, "columns": ["element", "x", "y", "height_Å", "moment_within_its_sphere_μB"], "atoms": [["Ag", 0.0, 0.0, 0.0, 0.62], ["Ta", 0.7241, 0.4075, -2.369, 0.0], ["Ta", 0.2759, 0.5925, 2.369, 0.0], ["F", 0.6347, 0.5526, -3.881, 0.0], ["F", 0.7675, 0.1231, -3.215, 0.0], ["F", 0.1249, 0.6375, -2.346, 0.0], ["F", 0.3182, 0.2116, -1.923, 0.0], ["F", 0.6884, 0.684, -1.131, 0.08], ["F", 0.7915, 0.249, -0.637, 0.08], ["F", 0.2085, 0.751, 0.637, 0.08], ["F", 0.3116, 0.316, 1.131, 0.08], ["F", 0.6818, 0.7884, 1.923, 0.0], ["F", 0.8751, 0.3624, 2.346, 0.0], ["F", 0.2325, 0.8769, 3.215, 0.0], ["F", 0.3653, 0.4474, 3.881, 0.0]], "relaxed_in": "r²SCAN+rVV10"}, "bulk_crystal": {"cell": {"a": 4.975, "b": 5.417, "c": 8.782, "alpha": 76.56, "beta": 88.6, "gamma": 65.63}, "sites": [["Ag", "1a", 0, 0, 0], ["Ta", "2i", 0.2335, 0.5262, 0.7218], ["F", "2i", 0.1669, 0.2461, 0.2743], ["F", "2i", 0.1994, 0.2797, 0.9252], ["F", "2i", 0.1799, 0.2804, 0.6237], ["F", "2i", 0.2893, 0.7417, 0.8662], ["F", "2i", 0.2972, 0.7503, 0.545], ["F", "2i", 0.3525, 0.6907, 0.2242]], "relaxed_in": "r²SCAN+rVV10", "starting_structure": "a measured one from the Crystallography Open Database"}}, "ground_state": {"method": "r²SCAN+rVV10", "program": "dft", "energy_above_hull_meV_per_atom": 0, "magnetic_order": "ferromagnetic", "kind_of_order_is_decided_in_this_method": false}, "notes_on_the_results": {"notes": ["The layer's gap comes out indirect, with its valence top at k = (0.5, −0.5) and its conduction bottom at a point near k = (0.5, −0.33), but by under 0.1 eV, too little for the method to settle.", "In HSE06, by the DFT code, at the same positions and without spin–orbit coupling, the layer's gap is 3.26 eV. The crystal's gap in HSE06 is 3.21 eV.", "In the DFT code's r²SCAN+rVV10, the layer's gap is 1.31 eV with spin–orbit coupling and 1.32 eV without. The run with it was started with the spins along the layer's normal.", "The remaining notes are on the crystal's structure and ground state.", "The magnetic order is undecided, since the lowest states are too close to rank with confidence."]}, "run_times": {"this_property": ["r²SCAN+rVV10 single point, 9 runs (15 atoms, spin-polarised): from 15 s to 47 s (both of those: 100 k-points) on 16 vCPUs, summing to 3.9 min.", "r²SCAN+rVV10 relaxation in a fixed cell, 5 runs (15 atoms, 25 k-points, spin-polarised, cell with vacuum): from 32 s (3 steps) to 83 s (4 steps) on 16 vCPUs, summing to 4.1 min.", "r²SCAN+rVV10 single point with band energies, 4 runs (15 atoms, 25 k-points, spin-polarised, cell with vacuum): from 20 s (bands at 67 k-points) to 54 s (bands at 93 k-points) on 16 vCPUs, summing to 2.2 min.", "HSE06 single point with band energies (15 atoms, 20 k-points, bands at 5 k-points, spin-polarised, cell with vacuum): 4.5 min on 32 vCPUs (AMD EPYC).", "HSE06 single point with band energies (15 atoms, 40 k-points, bands at 3 k-points, spin-polarised): 2.6 min on 16 vCPUs (AMD EPYC).", "r²SCAN+rVV10+SOC single point with band energies (15 atoms, 16 k-points, bands at 18 k-points, cell with vacuum): 79 s on 16 vCPUs (AMD EPYC).", "Together these used 6.2 vCPU-hours."]}}